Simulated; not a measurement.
{"formula": "Ca2Ag2Al", "space_group": "C2/m", "property": "plasma frequency and Fermi velocity", "method": {"name": "r²SCAN", "program": "The DFT code and BoltzTraP2 26.3.1", "known_error": "In our tests on 28 metals, its plasma frequencies missed the measured ones by 13% in the median and were mostly too high, most of all in the magnets Fe and FeSn, at 1.7 and 2.6 times the measured."}, "notes": ["BoltzTraP2 interpolated the bands from 5514 irreducible k-points. The sums over the Fermi surface are at 300 K, without spin–orbit coupling. The plasma frequency is Drude's, unscreened. All electrons are taken to have one mean free path λ, which isn't calculated. Correlations that make electrons heavier are left out."], "caution": "The crystal's structure or ground state is in some doubt; see the notes after the results.", "values": {"plasma_frequency_eV": 3.61, "rms_fermi_velocity_1e5_m_per_s": 4.34, "resistivity_times_mean_free_path_1e-16_ohm_m2": 17.9, "lowest_plasma_frequency_eV": 2.88, "highest_plasma_frequency_eV": 4.0, "resistivity_times_mean_free_path_along_best_axis_1e-16_ohm_m2": 15.4, "resistivity_times_mean_free_path_along_worst_axis_1e-16_ohm_m2": 25.8}, "structure": {"cell": {"a": 11.171, "b": 4.541, "c": 10.946, "beta": 117.82}, "sites": [["Ca", "4i", -0.0029, 0, 0.168], ["Ca", "4i", 0.1918, 0, 0.6117], ["Ag", "4i", 0.3546, 0, 0.9357], ["Ag", "4i", 0.4934, 0, 0.6241], ["Al", "4i", 0.2765, 0, 0.1349]], "relaxed_in": "r²SCAN", "starting_structure": "a calculated one from the Alexandria database"}, "ground_state": {"method": "r²SCAN", "program": "dft", "energy_above_hull_meV_per_atom": 39, "magnetic_order": "none"}, "notes_on_the_results": {"notes": ["The plasma frequency is 4.00 eV along b, 3.86 at 12° from [101] and 2.88 at 10° from [10−1], with a root mean square of 3.61. On their own k-mesh, these sums have 0.65 states per eV and atom at the Fermi level.", "The resistivity times λ is 15.4 × 10⁻¹⁶ Ω m² at 10° from [101], 15.7 along b and 25.8 at 9° from [10−1], with a harmonic mean of 17.9.", "The remaining notes are on the crystal's structure and ground state.", "The crystal lies 39 meV per atom above another structure of this formula, one from Alexandria in space group Immm."]}, "run_times": {"this_property": ["r²SCAN single point with band energies, 14 runs (10 atoms, 240 k-points): from 15 s (bands at 320 k-points) to 31 s (bands at 938 k-points) on 16 vCPUs, summing to 5.2 min.", "BoltzTraP2, band interpolation and Boltzmann transport, 4 runs (10 atoms, 7 bands): from 3 s (86 irreducible k-points) to 18 s (1,876 irreducible k-points) on 4 vCPUs (Intel Xeon), summing to 30 s.", "BoltzTraP2, band interpolation and Boltzmann transport (10 atoms, 7 bands, 5,514 irreducible k-points): 3.2 min on 32 vCPUs (AMD EPYC).", "Together these used 3.1 vCPU-hours."]}}